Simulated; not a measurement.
{"property": "hyperfine couplings of a paramagnetic defect, as ESR and ENDOR would see them", "host": "rutile SnO₂", "formula": "SnO2", "defect": "N on a site of O", "symbol": "N_O", "charge": 0, "spin_S": "1/2", "method": "Every coupling is calculated by DFT, and not measured, in the plane-wave PAW program VASP 6.6.1 (a patched build), with the tensors as in Szász, Hornos, Marsman and Gali (Phys. Rev. B 88, 075202). Each is under its method's name: the screened hybrid HSE06; DD-PBE0, an unscreened hybrid with a share of 1/ε∞ = 0.243 of exact exchange (with ε∞ from r²SCAN in our DFT code); the meta-GGA r²SCAN; or the GGA PBEsol. With less exact exchange a trapped carrier tends to spread further. The cell has 120 sites, on r²SCAN's lattice from our DFT code, with the Γ point alone, a cutoff of 400 eV and the PAW files N, O and Sn_d_GW. The starting structure and the spin came from an earlier search over sites, shapes and spins, in r²SCAN and HSE06 in our DFT code. HSE06 relaxed it at that spin, aiming at forces under 0.05 eV/Å. Each method was then made self-consistent at that one structure and spin, from HSE06's orbitals. The contact term includes VASP's perturbative term for the core's polarisation at N and O, which VASP finds with a GGA's potential in every method. It leaves out the frozen core's polarisation at Sn. The calculation is scalar-relativistic, with no spin–orbit coupling, and so has no g shift and no orbital term. It has no vibrations either. Nuclear spins, moments and abundances are from EasySpin's table, after Stone (IAEA INDC(NDS)-0658 and 0650).", "lab_check": "For nuclei other than transition-metal guests' own, the method passed its check against 73 measured couplings of 45 centres: HSE06's median error in a coupling's size was 7%, with 65 within 30%. DD-PBE0's was 7%, r²SCAN's 10% and PBEsol's 19%. HSE06's median error in 16 measured quadrupole couplings' sizes was 8%, and 58 of 71 centres had the point group of their source's model. Signs weren't checked, and many of the measured values were read from abstracts or from others' tables. Another 8 measured centres have no finished calculation.", "known_error": "In tests in HSE06 on a few centres, the largest coupling of the atom with the most spin changed by up to 7% in a cell twice as large (5 centres, in SiC, AlN, Si₃N₄ and HfO₂), by up to 3% with a higher cutoff and finer grids (9 centres), and by under 1% when relaxed further (10). In the first two of those tests, weaker couplings changed by up to 11% and 6%. All of those were at the Γ point. For five more centres in smaller cells of InGaZnO₄, In₂O₃ and ZnO, three of them at a mean-value point, the higher cutoff and finer grids changed none by over 4%. In narrower gaps the spin reaches further, and the errors are larger: for Se⁺ in Si, in PBEsol, 512 sites on a mesh changed the nearest Si's coupling by about 20%, and a weaker one by over a factor of two. Each PAW file was tested on a few small radicals or free ions, against all-electron X2C in PySCF in the same functional, with the coupling's operator by our own code. Each isotope below has VASP's error in a for the worst test with s-like spin, and for the worst with pure p or d spin, whose a comes from polarisation alone, where there was such a test. Those errors are percentages of the all-electron HSE06 value, and a positive one lies on the side away from zero. With p or d spin, much of r²SCAN's and PBEsol's difference from HSE06 in a is this error in the core's treatment, so b and the atoms' spins compare the functionals more fairly. The field gradients weren't tested in that way. Quadrupole couplings of B, Zn, Ga, Ge and In may be somewhat off. Searching 61 defects again, with three times the random moves, found a lower state at 7 of their 183 stable charges (4%).", "definitions": "Couplings are for H = S·A·I, with the state's whole spin S, and include the sign of the isotope's magnetic moment. The isotropic part a is the contact term. The axial part b is half of the dipolar principal value of largest size, so an axial tensor has a + 2b along its axis and a − b across it. At g = 2, 28.0 MHz splits a line by 1 mT. Vzz is the electric field gradient's principal value of largest size, and η is |Vxx − Vyy|/|Vzz|. In the methods other than HSE06, b and Vzz are from the principal values whose axes lie nearest to HSE06's. An atom's spin is the net spin, in electrons, of all the space that is nearer to it than to any other atom, so a vacancy's is shared among its neighbours. The parts by angular momentum are those within its PAW sphere, which misses much of a diffuse orbital and can take in some of a neighbour's. Places are in Å from the defect's middle. They and the axes are in the Cartesian frame of the primitive cell below. A small v is a vacancy.", "structure_in_HSE06": {"in_words": "One N lies on a 3-fold site of O, with 3 Sn at 2.10 to 2.11 Å and 1 O at 2.66 Å.", "atoms_as_element_x_y_z_spin": ["N 0.00 0.00 0.00 0.94", "Sn -1.49 -1.48 0.00 0.00", "Sn 0.96 0.96 1.62 -0.01", "Sn 0.96 0.96 -1.62 -0.01", "O 1.88 1.88 0.00 0.00"]}, "spin_on_all_atoms_by_element": {"HSE06": {"N": 0.94, "O": 0.08, "Sn": -0.02}, "DD-PBE0": {"N": 0.94, "O": 0.08, "Sn": -0.02}, "r²SCAN": {"N": 0.92, "O": 0.1, "Sn": -0.02}, "PBEsol": {"N": 0.86, "O": 0.16, "Sn": -0.01}}, "isotopes": {"¹⁴N": {"I": "1", "γ/2π_MHz/T": 3.078, "Q_barn": 0.02044, "natural_abundance_percent": 99.632, "tests_on_radicals": {"with s-like spin": {"all_electron_a_in_HSE06_MHz": 127, "VASP's_error_percent": {"HSE06": 2, "r²SCAN": 13, "PBEsol": 5}}, "with pure p spin": {"all_electron_a_in_HSE06_MHz": 26.2, "VASP's_error_percent": {"HSE06": 6, "r²SCAN": 67, "PBEsol": 22}}, "VASP's_error_in_b_in_HSE06_percent": 3}}, "¹¹⁹Sn": {"I": "1/2", "γ/2π_MHz/T": -15.966, "natural_abundance_percent": 8.59, "tests_on_radicals": {"with s-like spin": {"all_electron_a_in_HSE06_MHz": -4108, "VASP's_error_percent": {"HSE06": -2, "r²SCAN": -3, "PBEsol": 4}}, "with pure p spin": {"all_electron_a_in_HSE06_MHz": -1134, "VASP's_error_percent": {"HSE06": -9, "r²SCAN": -22, "PBEsol": 8}}, "VASP's_error_in_b_in_HSE06_percent": 0}}, "¹⁷O": {"I": "5/2", "γ/2π_MHz/T": -5.774, "Q_barn": -0.0256, "natural_abundance_percent": 0.038, "tests_on_radicals": {"with s-like spin": {"all_electron_a_in_HSE06_MHz": -275, "VASP's_error_percent": {"HSE06": 3, "r²SCAN": 15, "PBEsol": 6}}, "with pure p spin": {"all_electron_a_in_HSE06_MHz": -58.8, "VASP's_error_percent": {"HSE06": 5, "r²SCAN": 69, "PBEsol": 19}}, "VASP's_error_in_b_in_HSE06_percent": 2}}}, "about_the_shells": "No symmetry was imposed on the runs. The approximate point group has those of the crystal's operations that keep the nearby atoms within 0.07 Å (0.2 Å in a flexible network, if its bonds match), and the main spins and their couplings within 15%, in HSE06 or on a mesh if one was run. Spins and tensors are averaged over it, since the supercell and its k-point often have less symmetry than the defect. Where they split like nuclei by more than that, the group found is too low. A shell is the nuclei of one element that lie about as far from the defect's middle and whose principal values match within about 5% of the largest, by symmetry or by chance. Its values are their mean, and its place, neighbours and axis are those of one of them. Only the defect's own atoms, those with the most spin and the most strongly coupled are given, and none that lies nearly as close to the defect's image in the next cell. The values are for one frozen structure, whose spin can be gathered on fewer atoms than ESR finds. A real centre that hops or tunnels between like distortions shows their average, and one on another of the host's sites may differ.", "approximate_point_group": "C2v", "shells": [{"nucleus": "¹⁴N", "count": 1, "role": "the defect's own and the one with the most spin in HSE06", "place_Å": "0.00 0.00 0.00", "neighbours": "3 Sn at 2.10 to 2.11 Å", "spin_on_each_atom": {"HSE06": 0.939, "DD-PBE0": 0.938, "r²SCAN": 0.922, "PBEsol": 0.859}, "spin_in_its_sphere_in_HSE06": {"s": 0.023, "p": 0.588}, "isotropic_a_MHz": {"HSE06": 31.2, "DD-PBE0": 30.8, "r²SCAN": 59.0, "PBEsol": 23.6}, "core's_part_of_a_in_HSE06_MHz": -42.9, "axial_b_MHz": {"HSE06": 41.5, "DD-PBE0": 41.5, "r²SCAN": 41.4, "PBEsol": 37.8}, "principal_values_in_HSE06_MHz": [114, -10.5, -10.0], "axis_of_b_in_HSE06": "0.71 -0.71 0.00", "quadrupole_coupling_eQVzz/h_MHz": {"HSE06": 4.35, "DD-PBE0": 4.35, "r²SCAN": 4.26, "PBEsol": 3.66}, "η_in_HSE06": 0.11}, {"nucleus": "¹¹⁹Sn", "count": 2, "place_Å": "0.96 0.96 -1.62", "from_the_nearest_atom_with_the_most_spin_Å": 2.11, "neighbours": "5 O at 2.05 to 2.08 Å and 1 N at 2.11 Å", "spin_on_each_atom": {"HSE06": -0.005, "DD-PBE0": -0.005, "r²SCAN": -0.006, "PBEsol": -0.005}, "spin_in_its_sphere_in_HSE06": {"s": -0.007, "p": -0.008, "d": 0.002, "f": 0.004}, "isotropic_a_MHz": {"HSE06": 350, "DD-PBE0": 345, "r²SCAN": 370, "PBEsol": 352}, "axial_b_MHz": {"HSE06": 10.1, "DD-PBE0": 9.97, "r²SCAN": 10.8, "PBEsol": 8.02}, "principal_values_in_HSE06_MHz": [370, 340, 339], "axis_of_b_in_HSE06": "-0.53 -0.53 0.65"}, {"nucleus": "¹¹⁹Sn", "count": 1, "place_Å": "-1.49 -1.48 0.00", "from_the_nearest_atom_with_the_most_spin_Å": 2.1, "neighbours": "5 O at 2.03 to 2.07 Å and 1 N at 2.10 Å", "spin_on_each_atom": {"HSE06": -0.004, "DD-PBE0": -0.004, "r²SCAN": -0.005, "PBEsol": -0.004}, "spin_in_its_sphere_in_HSE06": {"s": -0.007, "p": -0.008, "d": 0.002, "f": 0.003}, "isotropic_a_MHz": {"HSE06": 313, "DD-PBE0": 309, "r²SCAN": 334, "PBEsol": 304}, "axial_b_MHz": {"HSE06": 9.26, "DD-PBE0": 9.15, "r²SCAN": 10.1, "PBEsol": 7.06}, "principal_values_in_HSE06_MHz": [332, 306, 301], "axis_of_b_in_HSE06": "0.71 0.71 0.00"}, {"nucleus": "¹¹⁹Sn", "count": 1, "place_Å": "3.33 3.33 0.00", "from_the_nearest_atom_with_the_most_spin_Å": 4.7, "neighbours": "6 O at 2.04 to 2.07 Å", "spin_on_each_atom": {"HSE06": -0.001, "DD-PBE0": -0.001, "r²SCAN": -0.001, "PBEsol": -0.001}, "isotropic_a_MHz": {"HSE06": 22.8, "DD-PBE0": 22.8, "r²SCAN": 30.2, "PBEsol": 33.8}, "axial_b_MHz": {"HSE06": 0.62, "DD-PBE0": 0.62, "r²SCAN": 0.7, "PBEsol": 0.61}, "principal_values_in_HSE06_MHz": [24.1, 22.2, 22.1], "axis_of_b_in_HSE06": "0.71 0.71 0.00"}, {"nucleus": "¹⁷O", "count": 4, "place_Å": "-0.52 2.40 -1.60", "from_the_nearest_atom_with_the_most_spin_Å": 2.93, "neighbours": "3 Sn at 2.06 to 2.07 Å", "spin_on_each_atom": {"HSE06": 0.012, "DD-PBE0": 0.012, "r²SCAN": 0.014, "PBEsol": 0.019}, "spin_in_its_sphere_in_HSE06": {"p": 0.01}, "isotropic_a_MHz": {"HSE06": -2.64, "DD-PBE0": -2.62, "r²SCAN": -2.95, "PBEsol": -1.14}, "core's_part_of_a_in_HSE06_MHz": 1.6, "axial_b_MHz": {"HSE06": -2.41, "DD-PBE0": -2.42, "r²SCAN": -2.84, "PBEsol": -3.42}, "principal_values_in_HSE06_MHz": [-7.46, -0.36, -0.1], "axis_of_b_in_HSE06": "0.03 0.85 -0.52", "quadrupole_coupling_eQVzz/h_MHz": {"HSE06": 6.5, "DD-PBE0": 6.48, "r²SCAN": 6.21, "PBEsol": 6.27}, "η_in_HSE06": 0.08}, {"nucleus": "¹⁷O", "count": 1, "place_Å": "1.88 1.88 0.00", "from_the_nearest_atom_with_the_most_spin_Å": 2.66, "neighbours": "3 Sn at 2.04 to 2.08 Å", "spin_on_each_atom": {"HSE06": 0.0, "DD-PBE0": 0.0, "r²SCAN": 0.001, "PBEsol": 0.007}, "spin_in_its_sphere_in_HSE06": {"s": -0.001}, "isotropic_a_MHz": {"HSE06": 5.76, "DD-PBE0": 5.64, "r²SCAN": 5.82, "PBEsol": 5.25}, "core's_part_of_a_in_HSE06_MHz": 0.13, "axial_b_MHz": {"HSE06": -1.15, "DD-PBE0": -1.16, "r²SCAN": -1.46, "PBEsol": -2.13}, "principal_values_in_HSE06_MHz": [7.31, 6.51, 3.45], "axis_of_b_in_HSE06": "0.71 -0.71 0.00", "quadrupole_coupling_eQVzz/h_MHz": {"HSE06": 6.27, "DD-PBE0": 6.25, "r²SCAN": 5.97, "PBEsol": 5.99}, "η_in_HSE06": 0.06}, {"nucleus": "¹⁷O", "count": 4, "place_Å": "-0.54 -2.39 1.61", "from_the_nearest_atom_with_the_most_spin_Å": 2.93, "neighbours": "3 Sn at 2.06 to 2.07 Å", "spin_on_each_atom": {"HSE06": 0.006, "DD-PBE0": 0.006, "r²SCAN": 0.007, "PBEsol": 0.013}, "spin_in_its_sphere_in_HSE06": {"p": 0.005}, "isotropic_a_MHz": {"HSE06": -0.14, "DD-PBE0": -0.17, "r²SCAN": -0.33, "PBEsol": 0.17}, "core's_part_of_a_in_HSE06_MHz": 0.86, "axial_b_MHz": {"HSE06": -1.55, "DD-PBE0": -1.56, "r²SCAN": -1.88, "PBEsol": -2.58}, "principal_values_in_HSE06_MHz": [-3.24, 1.57, 1.24], "axis_of_b_in_HSE06": "0.46 0.70 -0.55", "quadrupole_coupling_eQVzz/h_MHz": {"HSE06": 6.51, "DD-PBE0": 6.49, "r²SCAN": 6.22, "PBEsol": 6.27}, "η_in_HSE06": 0.14}, {"nucleus": "¹⁷O", "count": 2, "place_Å": "0.02 0.02 3.21", "from_the_nearest_atom_with_the_most_spin_Å": 3.21, "neighbours": "3 Sn at 2.05 to 2.08 Å", "spin_on_each_atom": {"HSE06": -0.003, "DD-PBE0": -0.003, "r²SCAN": -0.003, "PBEsol": -0.003}, "spin_in_its_sphere_in_HSE06": {"p": -0.002}, "isotropic_a_MHz": {"HSE06": 2.28, "DD-PBE0": 2.18, "r²SCAN": 2.42, "PBEsol": 2.08}, "core's_part_of_a_in_HSE06_MHz": -0.36, "axial_b_MHz": {"HSE06": 0.26, "DD-PBE0": 0.26, "r²SCAN": 0.28, "PBEsol": 0.23}, "principal_values_in_HSE06_MHz": [2.81, 2.09, 1.95], "axis_of_b_in_HSE06": "-0.48 -0.48 0.74", "quadrupole_coupling_eQVzz/h_MHz": {"HSE06": 6.46, "DD-PBE0": 6.45, "r²SCAN": 6.2, "PBEsol": 6.34}, "η_in_HSE06": 0.21}], "agreement_between_methods": {"about": "Each is against HSE06. The overlap is 1 − Σ|s − s′|/Σ(|s| + |s′|) over all atoms, and is 1 where their spins are the same. The counts and the mean are over the shells above that have a principal value of 5 MHz or more in HSE06, and the mean is of the changes' sizes, in the principal value whose axis lies nearest to that of HSE06's largest. DD-PBE0 has nearly HSE06's share of exact exchange in this host, so their agreement is little test.", "DD-PBE0": {"overlap_of_the_atoms'_spins": 1.0, "shells_with_the_same_sign_of_a": "6 of 6", "same_strongest_shell": true, "mean_change_in_the_largest_principal_value_percent": 1}, "r²SCAN": {"overlap_of_the_atoms'_spins": 0.98, "shells_with_the_same_sign_of_a": "6 of 6", "same_strongest_shell": true, "mean_change_in_the_largest_principal_value_percent": 15}, "PBEsol": {"overlap_of_the_atoms'_spins": 0.92, "shells_with_the_same_sign_of_a": "6 of 6", "same_strongest_shell": true, "mean_change_in_the_largest_principal_value_percent": 13}}, "host_crystal": {"space_group": "P4_2/mnm", "primitive_cell_Å": ["0.0000 0.0000 3.2007", "4.7596 0.0000 0.0000", "0.0000 4.7596 0.0000"], "supercell_matrix": [[-2, 2, -1], [2, -1, -2], [-2, -2, 1]], "nearest_image_Å": 12.4}, "run_times": ["a rough start in PBEsol or PBEsol+U, an HSE06 relaxation, and the couplings in HSE06 and then in the three other methods, in VASP (120 atoms): 3,804 s on 16 vCPUs (AMD EPYC)."]}